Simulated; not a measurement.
{"formula": "Sc3Cu6Ga5", "space_group": "Immm", "property": "relaxed structure and formation energy", "method": {"name": "r²SCAN", "program": "dft", "known_error": "On alloys and other crystals with few anions or none in our tests, it missed measured formation enthalpies by 0.05 eV per atom and volumes by 1.5% on average. Its competing phases and elements may have used any of our builds. Put on one zero, their energies agreed within 0.13 meV per atom in nine of ten, but about one magnetic run in fifty ended in another state."}, "notes": ["A learned potential took the relaxation's first steps, and DFT finished it. No distortion of lower symmetry was looked for, except any that an order of spins or orbitals brings, so the crystal may be unstable against one.", "The hull is built from a list of measured and predicted phases of these elements, in the same method. Most of those were relaxed by a learned potential and then loosely by DFT, which in a few left the potential's cell as it was.", "In our tests the cohesive energies of 22 transition metals missed by 0.4 eV per atom on average, and a compound carries its elements' errors in proportion.", "The states at the Fermi level are averaged over about 0.1 eV.", "A label such as Sc1 counts that element's sites, in the structure's order.", "The formation energy is relative to hcp Sc (ferromagnetic in r²SCAN, unlike the real metal; the moments lower that metal by about 40 meV per Sc atom), fcc Cu and α-Ga.", "Our list of phases has no other structure of this formula, so none was compared."], "structure": {"cell": {"a": 4.153, "b": 8.609, "c": 11.832}, "sites": [["Sc", "2a", 0, 0, 0], ["Sc", "4i", 0, 0, 0.2961], ["Cu", "4h", 0, 0.1738, 0.5], ["Cu", "8l", 0, 0.2781, 0.1287], ["Ga", "2d", 0.5, 0, 0.5], ["Ga", "8l", 0, 0.3547, 0.3381]], "relaxed_in": "r²SCAN", "before_relaxation": {"source": "a calculated one from the Alexandria database", "space_group": "Immm", "cell": {"a": 4.211, "b": 8.64, "c": 11.972}, "sites": [["Sc", "2a", 0, 0, 0], ["Sc", "4i", 0, 0, 0.2945], ["Cu", "4h", 0, 0.1715, 0.5], ["Cu", "8l", 0, 0.2793, 0.1309], ["Ga", "2d", 0.5, 0, 0.5], ["Ga", "8l", 0, 0.3554, 0.3394]]}}, "values": {"formation_energy_eV_per_atom": -0.419, "energy_above_hull_meV_per_atom": 3, "cohesive_energy_eV_per_atom": 3.97, "band_gap_eV": 0.0, "states_at_fermi_level_per_eV_per_atom": 0.48, "unenhanced_sommerfeld_coefficient_mJ_per_K2_per_mol_of_atoms": 1.13, "density_g_per_cm3": 6.79, "volume_Å3_per_atom": 15.11, "magnetic_order": "none", "dimensions_of_bonding": 3, "is_polar": false, "nearest_neighbours_Å": {"Cu–Ga": 2.4, "Sc–Cu": 2.84}, "neighbours": {"Sc1": "4 Cu at 2.84 Å, 8 Ga at 3.09 Å and 2 Sc at 3.50 Å [4 more Cu at 3.49 Å]", "Sc2": "8 Cu (2 at 2.84, 4 at 2.96 and 2 at 3.11 Å), 8 Ga (4 at 2.90, 2 at 3.09 and 2 at 3.18 Å) and 1 Sc at 3.50 Å", "Cu1": "4 Ga (2 at 2.47 and 2 at 2.56 Å), 5 Cu (4 at 2.61 and 1 at 2.99 Å) and 2 Sc at 2.84 Å", "Cu2": "4 Ga (2 at 2.40, 1 at 2.44 and 1 at 2.56 Å), 2 Cu at 2.61 Å and 4 Sc (1 at 2.84, 2 at 2.96 and 1 at 3.11 Å) [1 more Cu at 3.04 Å]", "Ga1": "8 Cu (4 at 2.44 and 4 at 2.56 Å) and 4 Sc at 3.18 Å", "Ga2": "4 Cu (2 at 2.40, 1 at 2.47 and 1 at 2.56 Å), 1 Ga at 2.50 Å and 5 Sc (2 at 2.90 and 3 at 3.09 Å)"}, "lowest_mixture_of_other_formulas": [{"formula": "Sc2CuGa3", "space_group": "P3m1", "share_of_atoms": 0.5, "formation_energy_eV_per_atom": -0.629, "structure_is_by_analogy": true}, {"formula": "Cu5Ga", "space_group": "P-62m", "share_of_atoms": 0.262, "formation_energy_eV_per_atom": -0.075, "structure_is_by_analogy": true}, {"formula": "Sc3Cu8Ga4", "space_group": "Fm-3m", "share_of_atoms": 0.238, "formation_energy_eV_per_atom": -0.37, "structure_is_by_analogy": true}], "energy_above_that_mixture_meV_per_atom": 3}, "notes_on_the_results": {"notes": ["The relaxed crystal is itself among the listed phases, one from Alexandria.", "No lower state came from starting with parallel or opposed spins."]}, "run_times": {"relaxation_and_ground_state": ["The learned potential PET-MAD, first guess at the structure, which DFT may not use (14 atoms): 12 s on 4 vCPUs (AMD EPYC).", "r²SCAN single point, 8 runs (14 atoms): from 14 s (144 k-points, light settings) to 37 s (144 k-points, spin-polarised, light settings) on 4 vCPUs (AMD EPYC), summing to 3.3 min.", "r²SCAN single point, 4 runs: from 12 s (14 atoms, 432 k-points) to 27 s (28 atoms, 96 k-points, spin-polarised, light settings) on 16 vCPUs (AMD EPYC), summing to 80 s.", "r²SCAN relaxation, 2 runs (14 atoms): 14 s (288 k-points, 6 steps) and 20 s (432 k-points, 4 steps) on 16 vCPUs (AMD EPYC).", "r²SCAN single point with band energies (14 atoms, 288 k-points, bands at 193 k-points): 18 s on 16 vCPUs (AMD EPYC).", "Together these used 49 vCPU-minutes."]}}